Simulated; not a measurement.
{"material": "amorphous SiO₂/largely crystalline HfO₂ with an oxide layer of Pm, at 3.6×10¹⁴ cations/cm²", "family": "thinner and thicker dipole layers between amorphous silica and largely crystalline hafnia", "design": {"dopant": "Pm", "codopant": null, "share": 50, "cations": 4}, "added_cations_1e14_per_cm2": {"Pm": 3.63}, "method": "Learned potentials made this structure. NEP89 quenched the two films, and PET-MAD relaxed them, and then, with every mass set to 25 u, melted the middle of the stack at 5000 K, held it at 3200 K for 4.5 ps, cooled it to 1400 K in 9 ps and then to 100 K, and relaxed it. r²SCAN in our DFT code at 500 eV (PAW, Γ point, dipole correction) then relaxed it for up to 12 steps, towards 0.12 eV/Å. Atoms tagged 0 stayed where the potentials put them, and those tagged 2 moved as one body. The undoped stacks' and crystalline oxides' values were calculated beforehand in our DFT code, with the same PAW files. A threshold shift is the vacuum step of a blank, which is the same stack with a layer of HfO₂, less this stack's. The learned potential is poor for open 4f shells, so it melted La in place of Pm, and only the DFT relaxation tells the two apart. There Pm is trivalent, with its 4f electrons held in the core, so their levels are left out of the gap. The blank's layer has as many cations as this one. What HSE06 adds to the blank is taken from a blank with eight. No cell was tested for whether bonds still join the silica to the hafnia.", "check_against_measurements": "At this dose the method failed its check. With La, Al and Y, mean shifts from the blank were 0.165 V off, where predicting no shift gives 0.166, though the three came out in the measured order. From the stack with no layer, which wasn't the check's zero, they were 0.05 V off. The measured values were interpolated or scaled from other doses, and the other elements and quantities are unchecked at this one. No measured shift was compared for Pm.", "limits": "There is no silicon channel, gate metal or fixed charge, and the layer was put at the interface by hand. The potentials have no explicit long-range electrostatics. PET-MAD's energies favour large dipoles more than r²SCAN's do, so it probably exaggerates differences between layers. The slab's free faces can set its gap. The melt's height is fixed by an assumed volume for each oxide, which the added thickness mostly repeats.", "note": "This is one small glass. Its step scatters from glass to glass by 0.6 to 1.2 V, depending on the layer, so only the mean of many is a prediction. A state's shares are as our DFT code divides it among the atoms, and another division would give other shares.", "caution": "Some of these results are doubtful; see the notes after them.", "zero_of_the_shifts": "The blank only adds HfO₂ to HfO₂, which should shift nothing, yet its vacuum step lies 0.21 ± 0.05 V from that of the stack with no layer, for an unknown cause. So the zero of these shifts is unsure by about that much, and those from the blank were mostly more negative than the measured ones.", "threshold_shift_of_all_cells_V": {"mean": -0.421, "standard_error": 0.082, "cells": 128, "mean_from_the_stack_with_no_layer": -0.207}, "r2SCAN": {"vacuum_step_hafnia_less_silica_eV": -1.87, "slab_gap_eV": 4.162, "highest_filled_state_shares": {"O": 0.95, "Si": 0.01, "Hf": 0.02, "Pm": 0.02}, "lowest_empty_state_shares": {"O": 0.38, "Si": 0.0, "Hf": 0.61, "Pm": 0.01}, "threshold_shift_V": 0.027, "largest_force_left_eV_per_angstrom": 0.076, "dopants": {"Pm": {"effective_coordination_number": 5.32, "oxygen_bond_angstrom": 2.367, "share_of_its_oxygens_on_Si": 0.37, "share_of_its_oxygens_on_Hf": 0.84}}, "Si_O_Si_bridges": 42, "oxygens_on_one_Si": 12, "O_O_bonds": 0}, "structure_from_the_learned_potentials": {"cell_angstrom": [10.5, 10.5, 28.0], "elements": "O Si O Si O O O Si Si Si Si O O O O O O O Si O O O O O O O O Si Si O O O Si Si Si Si O O O O O Si O Si Si O O Si O O O Si Si Si O O Si O O O O O O O O O O Si Si O O Si O O O Hf Hf O O O O Hf Hf O O Hf O O O Hf Hf O Hf O O O O O O Hf Hf Hf O Hf Hf O O O O O O O O O Hf Hf Hf O O O O Hf Hf O O O Hf O O Hf O Hf Hf O Hf O O O O Hf O O O O O Pm Pm O O O Pm O Pm O", "tags": "0001110010001000011100110010001011000011000011100001111111001111101111101221112211222212211111211122221112111111111222212222221111212121221222221111111111", "positions_angstrom": [[5.39, 8.342, 5.754], [2.246, 3.444, 5.838], [2.34, 6.485, 7.822], [2.51, 2.523, 10.829], [9.042, 5.317, 10.544], [7.731, 9.427, 12.466], [1.194, 2.421, 5.12], [0.856, 8.887, 6.336], [8.96, 4.138, 9.438], [4.861, 2.137, 6.452], [2.404, 6.354, 6.193], [0.125, 1.775, 7.446], [9.456, 9.712, 10.436], [1.341, 10.381, 5.899], [5.27, 7.155, 8.07], [6.27, 3.005, 6.464], [5.158, 4.375, 8.313], [3.43, 3.612, 10.048], [3.84, 0.225, 12.277], [5.861, 6.167, 14.073], [3.773, 2.955, 5.546], [7.704, 4.504, 8.348], [9.49, 7.562, 11.891], [4.95, 2.559, 14.482], [3.962, 6.274, 5.824], [1.108, 8.76, 7.934], [2.673, 7.627, 9.98], [6.443, 4.4, 7.317], [5.823, 9.786, 6.368], [7.312, 9.922, 5.779], [7.199, 0.416, 9.952], [1.628, 7.661, 5.598], [4.37, 6.748, 13.81], [7.213, 1.869, 10.644], [0.986, 2.712, 8.426], [5.941, 8.342, 8.925], [6.418, 5.698, 6.325], [5.719, 9.681, 7.996], [3.635, 1.632, 11.556], [10.269, 9.997, 12.906], [4.353, 1.982, 8.004], [0.433, 1.247, 5.942], [5.031, 0.62, 5.894], [8.786, 10.09, 6.332], [9.286, 9.167, 11.977], [5.285, 8.203, 10.364], [3.402, 9.67, 11.166], [1.553, 7.498, 8.836], [9.752, 8.802, 6.069], [9.444, 0.815, 5.48], [1.853, 4.984, 5.503], [3.636, 2.309, 15.349], [10.192, 6.386, 11.025], [3.803, 8.137, 10.975], [1.549, 3.07, 11.992], [5.754, 5.878, 16.98], [6.918, 0.2, 13.08], [5.866, 2.626, 10.177], [0.121, 3.906, 9.073], [8.699, 10.322, 7.947], [7.538, 8.357, 9.206], [3.923, 7.29, 12.334], [5.33, 10.462, 12.832], [0.252, 6.943, 9.596], [1.614, 1.845, 9.655], [2.088, 3.343, 7.437], [0.848, 5.765, 11.969], [8.252, 9.817, 9.385], [4.691, 3.104, 9.164], [8.485, 2.754, 10.159], [7.319, 1.585, 12.262], [5.295, 6.881, 6.468], [8.845, 0.709, 18.007], [7.656, 0.641, 22.876], [7.328, 9.391, 21.062], [4.825, 5.784, 18.73], [7.388, 0.982, 16.542], [0.573, 9.338, 17.412], [10.097, 0.646, 22.825], [4.799, 9.397, 20.866], [1.712, 7.892, 15.37], [2.096, 4.25, 17.757], [0.965, 4.141, 21.351], [2.405, 4.14, 22.877], [4.846, 7.646, 22.824], [8.802, 5.891, 22.451], [5.555, 7.702, 19.122], [7.656, 4.141, 22.88], [2.078, 2.391, 21.063], [10.047, 2.359, 18.763], [1.89, 0.477, 17.465], [8.447, 2.562, 15.557], [9.56, 4.202, 15.948], [6.014, 0.712, 19.279], [2.406, 0.64, 22.877], [3.586, 0.792, 15.988], [8.477, 8.054, 18.0], [0.702, 0.631, 19.228], [7.328, 2.392, 21.064], [3.55, 5.89, 22.452], [3.551, 9.389, 22.451], [6.215, 4.142, 21.352], [3.537, 4.052, 19.11], [1.571, 7.506, 17.266], [9.708, 9.383, 18.761], [2.078, 9.391, 21.063], [0.491, 7.586, 19.172], [0.55, 5.542, 16.99], [3.0, 6.17, 17.82], [0.741, 4.049, 19.275], [3.136, 9.081, 17.385], [6.144, 2.342, 17.111], [3.548, 0.856, 18.648], [6.066, 4.196, 19.247], [4.87, 2.469, 18.7], [0.965, 0.641, 21.352], [8.802, 2.392, 22.453], [10.097, 4.146, 22.821], [10.051, 2.398, 20.867], [2.326, 2.823, 14.547], [7.656, 7.641, 22.876], [0.966, 7.641, 21.349], [8.801, 9.391, 22.452], [2.406, 7.64, 22.875], [10.05, 9.4, 20.865], [10.049, 5.9, 20.866], [4.889, 9.647, 18.599], [8.938, 3.753, 17.931], [7.264, 0.219, 14.665], [1.706, 4.595, 13.312], [2.078, 5.89, 21.062], [2.917, 9.439, 15.115], [6.215, 7.641, 21.351], [4.433, 8.093, 14.788], [6.215, 0.64, 21.35], [3.671, 3.24, 16.762], [7.328, 5.89, 21.065], [10.097, 7.646, 22.822], [6.17, 9.769, 17.049], [3.551, 2.39, 22.453], [4.8, 2.397, 20.868], [4.846, 4.145, 22.824], [4.847, 0.643, 22.823], [4.799, 5.9, 20.867], [0.078, 4.098, 14.264], [9.14, 5.95, 18.726], [0.471, 1.367, 13.853], [1.239, 0.201, 15.561], [3.275, 5.579, 14.122], [2.753, 0.03, 13.45], [6.222, 4.164, 15.341], [0.964, 2.452, 17.268], [6.721, 7.649, 15.948], [8.271, 5.608, 15.823]]}, "structure_after_r2SCAN": {"cell_angstrom": [10.5, 10.5, 28.0], "elements": "O Si O Si O O O Si Si Si Si O O O O O O O Si O O O O O O O O Si Si O O O Si Si Si Si O O O O O Si O Si Si O O Si O O O Si Si Si O O Si O O O O O O O O O O Si Si O O Si O O O Hf Hf O O O O Hf Hf O O Hf O O O Hf Hf O Hf O O O O O O Hf Hf Hf O Hf Hf O O O O O O O O O Hf Hf Hf O O O O Hf Hf O O O Hf O O Hf O Hf Hf O Hf O O O O Hf O O O O O Pm Pm O O O Pm O Pm O", "tags": "0001110010001000011100110010001011000011000011100001111111001111101111101221112211222212211111211122221112111111111222212222221111212121221222221111111111", "positions_angstrom": [[5.39, 8.342, 5.754], [2.246, 3.444, 5.838], [2.34, 6.485, 7.822], [2.461, 2.61, 10.84], [8.988, 5.354, 10.509], [7.615, 9.486, 12.525], [1.194, 2.421, 5.12], [0.856, 8.887, 6.336], [8.953, 4.146, 9.436], [4.861, 2.137, 6.452], [2.404, 6.354, 6.193], [0.125, 1.775, 7.446], [9.377, 9.801, 10.477], [1.341, 10.381, 5.899], [5.27, 7.155, 8.07], [6.27, 3.005, 6.464], [5.158, 4.375, 8.313], [3.399, 3.652, 10.028], [3.699, 0.301, 12.346], [5.482, 6.373, 14.303], [3.773, 2.955, 5.546], [7.704, 4.504, 8.348], [9.362, 7.631, 11.856], [4.663, 2.795, 14.727], [3.962, 6.274, 5.824], [1.108, 8.76, 7.934], [2.658, 7.664, 9.975], [6.443, 4.4, 7.317], [5.823, 9.786, 6.368], [7.312, 9.922, 5.779], [7.149, 0.468, 9.913], [1.628, 7.661, 5.598], [4.022, 6.928, 13.892], [7.173, 1.902, 10.643], [0.986, 2.712, 8.426], [5.941, 8.342, 8.925], [6.418, 5.698, 6.325], [5.719, 9.681, 7.996], [3.556, 1.681, 11.561], [10.146, 10.072, 12.931], [4.353, 1.982, 8.004], [0.433, 1.247, 5.942], [5.031, 0.62, 5.894], [8.786, 10.09, 6.332], [9.168, 9.237, 12.005], [5.214, 8.326, 10.347], [3.24, 9.667, 11.329], [1.553, 7.498, 8.836], [9.752, 8.802, 6.069], [9.444, 0.815, 5.48], [1.853, 4.984, 5.503], [3.27, 2.555, 15.464], [10.086, 6.468, 10.986], [3.75, 8.189, 10.997], [1.477, 3.18, 11.986], [5.239, 6.275, 17.118], [6.79, 0.266, 13.11], [5.826, 2.663, 10.199], [0.121, 3.906, 9.073], [8.699, 10.322, 7.947], [7.526, 8.377, 9.241], [3.854, 7.283, 12.32], [5.195, 10.547, 12.879], [0.222, 6.981, 9.578], [1.595, 1.87, 9.678], [2.088, 3.343, 7.437], [0.711, 5.855, 11.964], [8.211, 9.859, 9.385], [4.667, 3.114, 9.162], [8.472, 2.779, 10.199], [7.251, 1.607, 12.261], [5.295, 6.881, 6.468], [8.169, 1.04, 17.943], [6.869, 1.006, 22.892], [6.541, 9.756, 21.078], [4.143, 6.159, 18.764], [6.727, 1.286, 16.504], [-0.083, 9.687, 17.374], [9.31, 1.01, 22.841], [4.013, 9.762, 20.882], [1.224, 8.203, 15.385], [1.447, 4.582, 17.796], [0.179, 4.506, 21.367], [1.618, 4.504, 22.893], [4.06, 8.01, 22.84], [8.015, 6.256, 22.467], [4.833, 8.076, 19.187], [6.869, 4.506, 22.896], [1.292, 2.756, 21.079], [9.348, 2.704, 18.76], [1.232, 0.828, 17.462], [7.688, 3.001, 15.566], [9.004, 4.482, 15.88], [5.287, 1.048, 19.312], [1.619, 1.005, 22.893], [3.144, 1.052, 16.108], [7.858, 8.321, 17.938], [-0.035, 0.968, 19.223], [6.541, 2.757, 21.08], [2.764, 6.255, 22.468], [2.765, 9.754, 22.467], [5.429, 4.507, 21.368], [2.812, 4.412, 19.164], [0.933, 7.846, 17.247], [9.042, 9.701, 18.73], [1.291, 9.756, 21.079], [-0.198, 7.954, 19.175], [-0.089, 5.908, 17.012], [2.358, 6.504, 17.805], [0.017, 4.417, 19.274], [2.498, 9.387, 17.424], [5.561, 2.658, 17.264], [2.829, 1.184, 18.692], [5.323, 4.538, 19.276], [4.175, 2.803, 18.732], [0.178, 1.006, 21.368], [8.015, 2.756, 22.469], [9.31, 4.511, 22.837], [9.264, 2.763, 20.883], [2.03, 3.001, 14.536], [6.87, 8.006, 22.892], [0.179, 8.006, 21.365], [8.014, 9.756, 22.468], [1.619, 8.004, 22.891], [9.263, 9.765, 20.881], [9.263, 6.264, 20.882], [4.231, 9.988, 18.593], [8.313, 4.119, 17.874], [7.036, 0.337, 14.714], [1.419, 4.705, 13.377], [1.291, 6.254, 21.078], [2.516, 9.691, 15.225], [5.429, 8.006, 21.367], [3.99, 8.33, 14.793], [5.428, 1.005, 21.366], [3.09, 3.533, 16.844], [6.542, 6.255, 21.081], [9.31, 8.011, 22.838], [5.548, 10.065, 17.042], [2.764, 2.755, 22.469], [4.014, 2.761, 20.884], [4.059, 4.51, 22.84], [4.06, 1.007, 22.839], [4.013, 6.264, 20.883], [-0.266, 4.235, 14.31], [8.645, 6.266, 18.656], [0.409, 1.492, 13.632], [0.821, 0.504, 15.518], [2.867, 5.821, 14.216], [2.572, 0.273, 13.512], [5.77, 4.498, 15.666], [0.311, 2.788, 17.284], [6.256, 7.925, 16.012], [7.774, 5.952, 15.838]]}, "notes_on_the_results": {"known_limit": "Where our DFT code holds a lanthanide's 4f shell in the core, it uses pslibrary's PAW files with an added f projector. That projector was set by agreement with VASP, so a repeat in VASP isn't wholly independent. "}, "run_times": ["melt and quench of 2 cells with the learned potential PET-MAD, 64 runs (154 atoms): 2,827 to 5,290 s each on 4 vCPUs (AMD EPYC).", "r²SCAN relaxation in our DFT code, 128 runs (154 atoms): 116 to 854 s each on 16 vCPUs (AMD EPYC, Intel Xeon).", "HSE06 single point in our DFT code, 4 runs (154 atoms): 492 to 603 s each on 16 vCPUs (AMD EPYC)."]}